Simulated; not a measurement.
{"formula": "CoPt6Al", "space_group": "P4/mmm", "property": "relaxed structure and formation energy", "method": {"name": "r²SCAN", "program": "our DFT code", "known_error": "On magnetic metals in our tests, it missed measured formation enthalpies by 0.08 eV per atom and volumes by 2% on average. Its competing phases and elements may have used any of our builds. Put on one zero, their energies agreed within 0.13 meV per atom in nine of ten, but about one magnetic run in fifty ended in another state."}, "notes": ["A learned potential took the relaxation's first steps, and DFT finished it. No distortion of lower symmetry was looked for, except any that an order of spins or orbitals brings, so the crystal may be unstable against one.", "The values with spin–orbit coupling rest on a further run, with no atom moved and the spins started along c. All the others leave it out. In our tests on six compounds, our DFT code and VASP differed by 0.01 eV per atom on average in the coupling's effect on the formation energy.", "The hull is built from a list of measured and predicted phases of these elements, in the same method. Most of those were relaxed by a learned potential and then loosely by DFT, which in a few left the potential's cell as it was.", "In our tests the cohesive energies of 22 transition metals missed by 0.4 eV per atom on average, and a compound carries its elements' errors in proportion.", "The states at the Fermi level are averaged over about 0.1 eV.", "A label such as Pt1 counts that element's sites, in the structure's order.", "The formation energy is relative to ferromagnetic fcc Co (lower in r²SCAN than its usual form), fcc Pt and fcc Al.", "Our list of phases has no other structure of this formula, so none was compared.", "r²SCAN puts the magnetic metals Cr, Fe and Co too low in energy beside many of their compounds, so one that has been made can seem unstable, most of all where that element is among its competing phases. In our tests, the formation energies of CoSb, Co₂P, Zr₂Co, HfCo₂, FeGe, FeSi and Cr₃Si lay about 0.1 to 0.2 eV per atom above measured ones, but those of Pt's alloys with Cr or Fe (CrPt₃, FePt, FePt₃ and Fe₃Pt) lay about as far below.", "r²SCAN can give a metal moments that are too large, or that the real one lacks, and can choose the wrong order."], "structure": {"cell": {"a": 3.878, "c": 7.78}, "sites": [["Co", "1a", 0, 0, 0], ["Pt", "1c", 0.5, 0.5, 0], ["Pt", "1d", 0.5, 0.5, 0.5], ["Pt", "4i", 0, 0.5, 0.2494], ["Al", "1b", 0, 0, 0.5]], "relaxed_in": "r²SCAN", "before_relaxation": {"source": "a calculated one from the Alexandria database", "space_group": "P4/mmm", "cell": {"a": 3.906, "c": 7.818}, "sites": [["Co", "1a", 0, 0, 0], ["Pt", "1c", 0.5, 0.5, 0], ["Pt", "1d", 0.5, 0.5, 0.5], ["Pt", "4i", 0, 0.5, 0.2482], ["Al", "1b", 0, 0, 0.5]]}}, "values": {"formation_energy_eV_per_atom": -0.413, "energy_above_hull_meV_per_atom": 20, "cohesive_energy_eV_per_atom": 5.71, "band_gap_eV": 0.0, "states_at_fermi_level_per_eV_per_atom": 0.74, "unenhanced_sommerfeld_coefficient_mJ_per_K2_per_mol_of_atoms": 1.75, "density_g_per_cm3": 17.83, "volume_Å3_per_atom": 14.62, "magnetic_order": "ferromagnetic", "kind_of_order_is_decided_in_this_method": true, "net_moment_μB_per_formula_unit": 3.52, "formation_energy_with_spin_orbit_eV_per_atom": -0.392, "band_gap_with_spin_orbit_eV": 0.0, "states_at_fermi_level_with_spin_orbit_per_eV_per_atom": 0.78, "dimensions_of_bonding": 3, "is_polar": false, "nearest_neighbours_Å": {"Co–Pt": 2.74, "Pt–Al": 2.74, "Pt–Pt": 2.74}, "neighbours": {"Co": "12 Pt at 2.74 Å [cuboctahedron]", "Pt1": "4 Co at 2.74 Å and 8 Pt at 2.74 Å [cuboctahedron]", "Pt2": "4 Al at 2.74 Å and 8 Pt at 2.75 Å [cuboctahedron]", "Pt3": "8 Pt (6 at 2.74 and 2 at 2.75 Å), 2 Co at 2.74 Å and 2 Al at 2.75 Å [cuboctahedron]", "Al": "12 Pt (4 at 2.74 and 8 at 2.75 Å) [cuboctahedron]"}, "shortest_distances_of_other_pairs_Å": {"Co–Co": 3.88, "Al–Al": 3.88, "Co–Al": 3.89}, "lowest_mixture_of_other_formulas": [{"formula": "Pt3Al", "space_group": "P4/mbm", "share_of_atoms": 0.5, "formation_energy_eV_per_atom": -0.736, "structure_is_from": "the Materials Project"}, {"formula": "Co2Pt7", "space_group": "Fmmm", "share_of_atoms": 0.375, "formation_energy_eV_per_atom": -0.123, "structure_is_by_analogy": true}, {"formula": "CoPt2", "space_group": "I4/mmm", "share_of_atoms": 0.125, "formation_energy_eV_per_atom": -0.152, "structure_is_from": "Alexandria"}], "energy_above_that_mixture_meV_per_atom": 20}, "run_times": {"relaxation_and_ground_state": ["The learned potential PET-OMat, first guess at the structure, which DFT may not use (8 atoms): 11 s on 4 vCPUs (AMD EPYC).", "Our DFT code, r²SCAN single point, 12 runs: from 9 s (8 atoms, 294 k-points, light settings) to 43 s (8 atoms, 800 k-points, spin-polarised) on 4 vCPUs (Intel Xeon), summing to 5.1 min.", "Our DFT code, r²SCAN single point, 5 runs (spin-polarised): from 21 s (16 atoms, 150 k-points, light settings) to 2.0 min (32 atoms, 200 k-points) on 16 vCPUs (Intel Xeon), summing to 4.1 min.", "Our DFT code, r²SCAN relaxation (8 atoms, 384 k-points, spin-polarised, 4 steps): 12 s on 16 vCPUs (Intel Xeon).", "Our DFT code, r²SCAN single point (16 atoms, 392 k-points, spin-polarised): 1.7 min on 16 vCPUs (Intel Xeon).", "Our DFT code, r²SCAN relaxation (16 atoms, 392 k-points, spin-polarised, 4 steps): 7.2 min on 16 vCPUs (Intel Xeon).", "Our DFT code, r²SCAN single point with band energies (8 atoms, 800 k-points, bands at 175 k-points, spin-polarised): 25 s on 16 vCPUs (Intel Xeon).", "Our DFT code, r²SCAN single point with density of states (8 atoms, 216 k-points, 1,728-point k-mesh for the density of states, spin-polarised): 13 s on 16 vCPUs (Intel Xeon).", "Our DFT code, r²SCAN+SOC single point with density of states (8 atoms, 216 k-points, 1,728-point k-mesh for the density of states): 31 s on 16 vCPUs (Intel Xeon).", "Together these used 4.2 vCPU-hours."]}}